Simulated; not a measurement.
{"material": "amorphous Ge₁₃Sb₉Te₇₁Se₇", "nominal_atomic_percent": {"Ge": 13.0, "Sb": 9.0, "Se": 7.0, "Te": 71.0}, "how_its_cells_were_made": "A learned potential (a NEP) cooled 6 melts of about 100 atoms (starting temperature 1200 K) at 0.7 K/ps, under 0.3 GPa, and another, PET-MAD, annealed them. VASP, in r²SCAN+rVV10 without spin, then relaxed each glass's atoms and volume at 0 K. The melts were cooled under a load, which was chosen to bring six trial glasses near their measured densities. So fast a quench leaves more disorder than a real glass has, and the composition may really crystallise or unmix.", "cell": "Number 6 of 6. One cell's values scatter about the glass's.", "atoms_in_the_cell": {"Ge": 13, "Sb": 10, "Se": 7, "Te": 72}, "structure": {"method": "A learned potential's quench, last relaxed in r²SCAN+rVV10 by our DFT code.", "cubic_cell_side_angstrom": 15.262, "positions_angstrom": {"Ge": [[11.35, 13.64, 11.01], [15.16, 4.59, 9.18], [14.47, 0.27, 5.45], [2.59, 3.97, 11.82], [10.01, 3.19, 14.76], [7.56, 1.66, 6.16], [3.65, 4.38, 2.6], [8.4, 5.96, 15.19], [5.79, 4.9, 5.48], [6.38, 13.73, 13.04], [0.08, 10.16, 7.68], [10.81, 8.79, 14.79], [7.64, 8.74, 12.02]], "Sb": [[4.35, 12.03, 5.96], [12.06, 15.13, 14.58], [14.46, 7.86, 1.77], [15.17, 13.82, 2.22], [9.83, 5.01, 6.57], [14.15, 0.48, 10.62], [6.6, 13.43, 1.51], [9.17, 13.94, 4.42], [14.75, 11.86, 11.45], [5.54, 2.36, 14.69]], "Se": [[8.89, 2.99, 4.79], [5.94, 4.08, 3.22], [12.31, 12.23, 12.65], [9.12, 4.26, 1.44], [8.91, 0.76, 7.98], [8.42, 11.97, 2.95], [14.85, 13.23, 4.99]], "Te": [[6.14, 9.82, 13.88], [14.31, 5.26, 11.56], [8.67, 8.34, 0.95], [11.26, 12.36, 5.84], [4.63, 14.9, 14.57], [15.22, 15.14, 14.59], [11.31, 4.05, 10.06], [2.88, 0.75, 4.16], [12.1, 1.92, 2.85], [4.55, 9.31, 6.71], [0.28, 2.99, 12.67], [13.3, 8.14, 10.57], [14.33, 9.25, 5.45], [3.52, 6.14, 5.77], [0.17, 10.35, 0.53], [6.83, 6.13, 11.82], [11.5, 0.92, 11.65], [12.41, 10.28, 2.98], [4.8, 2.64, 11.92], [3.23, 6.81, 1.66], [2.27, 10.98, 3.62], [11.93, 14.45, 2.17], [7.41, 14.99, 10.99], [8.75, 13.02, 7.09], [12.72, 5.34, 3.42], [7.67, 0.76, 2.03], [1.31, 8.24, 4.2], [6.87, 9.34, 9.55], [14.73, 6.31, 7.29], [14.8, 9.31, 12.66], [12.55, 6.88, 15.01], [12.6, 2.68, 15.05], [4.46, 10.18, 2.2], [0.67, 1.13, 7.39], [2.14, 3.96, 4.71], [13.04, 10.44, 9.04], [5.6, 2.98, 7.24], [8.93, 12.71, 10.74], [10.24, 8.85, 12.21], [8.3, 12.85, 14.57], [2.73, 9.7, 15.03], [4.39, 7.24, 10.76], [2.74, 6.43, 12.8], [0.87, 5.86, 0.55], [1.28, 12.48, 7.51], [9.83, 5.26, 13.07], [9.42, 9.46, 8.36], [10.58, 9.64, 5.08], [2.39, 3.92, 9.21], [6.46, 10.41, 4.89], [3.0, 2.83, 0.57], [2.8, 14.25, 10.84], [13.58, 2.46, 8.6], [1.67, 8.54, 8.84], [5.0, 11.67, 12.2], [5.84, 5.88, 14.46], [4.01, 15.08, 8.41], [8.8, 3.29, 9.04], [9.04, 0.76, 14.55], [5.8, 12.99, 8.25], [11.96, 1.05, 5.58], [13.31, 4.21, 5.87], [6.25, 15.2, 4.61], [10.27, 6.58, 4.12], [0.23, 1.35, 3.18], [2.34, 11.51, 9.99], [10.49, 6.9, 8.91], [7.52, 6.68, 6.2], [2.86, 13.75, 2.43], [12.83, 13.84, 8.84], [11.66, 11.09, 0.44], [1.26, 12.94, 13.55]]}}, "density": {"method": "The volume that VASP's r²SCAN+rVV10 gave after the learned potential's quench.", "known_error": "It was about 4% under the measured density in 32 chalcogenide glasses and films.", "g_per_cm3": 5.56}, "thermal_conductivity": {"method": "Calculated by the harmonic theory of Allen and Feldman, in r²SCAN+rVV10 without spin, by our plane-wave PAW DFT code. That relaxed the cell's atoms again at its volume, to 0.003 eV/Å, and found its force constants by perturbation theory, at 300 eV and Γ. They were interpolated to 4×4×4 wavevectors. The long-ranged forces of the Born charges are left out in this cell, where the filled and empty levels at that k-point, which may be a defect's, lie within 0.5 eV, and the levels there are smeared by 0.05 eV. A mode's diffusivity sums its couplings to the others by the heat flux, and we gave that sum's delta function a Gaussian's standard deviation of 0.27 meV, which is four spacings of the lower half of the modes. The modes have Bose–Einstein statistics, and the structure is frozen at every temperature. Anharmonicity, the long free paths of sound waves, any electrons' heat and a film's interfaces are left out.", "known_error": "It usually reads low, and it failed its check on changes. For about 35 chalcogenide glasses and films at room temperature, it gave a median of about 0.75 of the measured value, and 0.6 to 1.15 for eight in ten. Most bulk selenides read about 0.7, as did Ge₂Sb₂Te₅, the best-measured film, while one laboratory's films and two Te-rich glasses mostly read high. It followed the changes among bulk Ge–Ga–Se glasses, but among like tellurides it did worse than assuming none. Other temperatures are unchecked, and many such glasses soften or crystallise below 600 K.", "cautions": ["Some of these results are doubtful; see the notes after them."], "at_300_k_w_per_m_k": 0.138, "along_x_y_and_z_at_300_k_w_per_m_k": [0.124, 0.142, 0.148], "by_temperature_w_per_m_k": {"100 K": 0.131, "150 K": 0.135, "200 K": 0.137, "250 K": 0.138, "300 K": 0.138, "400 K": 0.139, "500 K": 0.139, "600 K": 0.139}, "notes_on_the_results": {"cautions": ["In this cell, some interpolated modes away from Γ are imaginary, and are left out.", "In this cell, halving or doubling the Gaussian changes the value at 300 K by 11%.", "In this cell, halving or doubling the Gaussian changes the value at 100 K by 11%."]}}, "run_times": ["r²SCAN+rVV10 relaxation, perturbation theory and Allen–Feldman sums in our DFT code (102 atoms): 3,393 s on 16 vCPUs (AMD EPYC)."]}